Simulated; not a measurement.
{"formula": "Pt2PdAl", "space_group": "Fmmm", "property": "optical response and colour of a metal", "method": {"name": "r²SCAN", "program": "dft", "known_error": "In our tests on 21 metals, its reflectance near 633 nm missed the measured one by 4 percentage points in the median, but by 19 to 28 in copper, TiN and AuAl₂, and in an earlier test by 38 in VN."}, "notes": ["The spectrum is that of independent particles, without local fields or spin–orbit coupling. The free electrons' damping isn't calculated, but taken as 0.1 eV. The transitions between bands are smeared by 0.1 eV, and their lifetimes, which would smooth peaks and dips, are left out.", "A reflectance is a flat surface's at normal incidence, and the colour is that of its mirror reflection in daylight. They and ε are means over polarisations. The film is free-standing and has that mean ε, and the sunlight is AM1.5G. The sphere is far smaller than the wavelength, and a value for a range is a mean over photon energy.", "The lowest plasmon is taken as the first energy at which ε₁ rises through zero with an ε₂ under 2, or under 5 if that zero is sharp. The strongest peak of energy loss can lie far higher. Over 8 eV ε₁ often grazes zero, so the plasmon can be many eV wide, and another zero could have counted. Its energy hasn't been tested against measurement."], "values": {"unscreened_plasma_energy_of_free_electrons_eV": 4.64, "least_unscreened_plasma_energy_over_polarisations_eV": 4.36, "polarisation_of_plasmon_and_onset": "none, as they are those of the mean ε", "lowest_plasmon_eV": 17.73, "interband_onset_eV": null, "reflectance_percent": {"450 nm": 57, "550 nm": 64, "633 nm": 60, "650 nm": 58}, "permittivity_at_633_nm": {"ε1": 3.8, "ε2": 33}, "interband_ε2": {"0.5 eV": 66, "0.75 eV": 56, "1 eV": 27, "1.25 eV": 24, "1.5 eV": 25, "2 eV": 34, "3 eV": 15, "5 eV": 5.8}, "colour_CIELAB": {"L*": 84, "a*": -4, "b*": 5, "C*": 6}, "sunlight_absorbed_by_an_opaque_piece_percent": 38, "daylight_through_a_10_nm_film_percent": 15, "width_of_hyperbolic_range_eV": 0.0, "absorption_of_a_small_sphere_in_water_um2_per_um3": {"400 to 700 nm": 13, "700 to 1350 nm": 5.0}, "mean_interband_ε2_from_800_to_2500_nm": 38}, "structure": {"cell": {"a": 7.648, "b": 7.71, "c": 7.958}, "sites": [["Pt", "8f", 0.25, 0.25, 0.25], ["Pt", "8h", 0, 0.2044, 0], ["Pd", "8g", 0.2987, 0, 0], ["Al", "8i", 0, 0, 0.2477]], "relaxed_in": "r²SCAN", "starting_structure": "a calculated one from the Alexandria database"}, "ground_state": {"method": "r²SCAN", "program": "dft", "energy_above_hull_meV_per_atom": 3, "magnetic_order": "none"}, "notes_on_the_results": {"notes": ["The free electrons' plasma energy is 4.64 eV (4.8 along a, 4.7 along b and 4.4 along c). The mean ε₁ first rises through zero at 1.29 eV, but with an ε₂ of 25 that is too damped to count as a plasmon. The lowest zero that is sharp, or has little loss, is the plasmon at 17.73 eV.", "Up to 8 eV, the mean ε₂ of the transitions between bands has a local peak of 34 at 2.0 eV. It is already over 1 at 0.3 eV, the lowest energy that is looked at, so no onset is given. A clear window, in which it stays under 1 just above the plasmon, is looked for only where the plasmon lies under 5 eV.", "At 633 nm, depending on the polarisation, it reflects 57% along a, 62% along b and 60% along c, a contrast of 5 points.", "The absorption of a small sphere of it in water has no strong, clear peak between 0.5 and 5 eV, but rises to 71 μm² per μm³ by 5 eV. The sphere's plasmon needs ε₁ near −3.5 and a small ε₂.", "From 6.13 eV to 7.28 eV, ε₁ is negative for one polarisation and positive for another, and that is the widest of several such stretches. But to count as hyperbolic it has to be larger in size than ε₂ in both, and no such range is 0.05 eV wide. Within that stretch it comes nearest at 6.36 eV, where ε is −0.13 + 5.8i along a, 0.43 + 6.4i along b and −0.40 + 5.9i along c."]}, "run_times": {"this_property": ["r²SCAN single point with independent-particle optics (8 atoms, 8×8×8 k-mesh, 125 bands, k·p interpolation between the k-points): 2.3 min on 4 vCPUs (AMD EPYC)."]}}